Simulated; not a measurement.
{"formula": "HfMnCo4", "space_group": "F-43m", "property": "Bader charges", "method": {"name": "r²SCAN, with Bader's analysis of the density", "program": "our DFT code", "known_error": "In our tests on over 100 crystals, our DFT code's and VASP's mean charges of an element differed by 0.01 e in the median, and by about 0.3 e at most, in perchlorates, where our DFT code's match a calculation with all the electrons."}, "notes": ["A Bader charge is not an oxidation state: in a salt it's usually smaller, and in an alloy it also counts how the atoms share the space.", "Our own script averages the atoms' charges, and gives any maximum of the density on a bond between two like atoms of a non-metal or metalloid to those atoms.", "Electrons between the atoms, as in an electride, count as an atom's unless the density has a maximum there.", "The values leave out spin–orbit coupling.", "The remaining notes are on the crystal's structure and ground state.", "r²SCAN can give a metal moments that are too large, or that the real one lacks, and can choose the wrong order."], "values": {"mean_charges_e": {"Hf": 1.56, "Mn": 0.44, "Co": -0.5}, "mean_basin_volumes_Å3": {"Hf": 13.0, "Mn": 12.5, "Co": 12.9}}, "structure": {"cell": {"a": 6.754}, "sites": [["Hf", "4a", 0, 0, 0], ["Mn", "4c", 0.25, 0.25, 0.25], ["Co", "16e", 0.6247, 0.6247, 0.6247]], "relaxed_in": "r²SCAN", "starting_structure": "a calculated one from the Open Quantum Materials Database"}, "ground_state": {"method": "r²SCAN", "program": "our DFT code", "energy_above_hull_meV_per_atom": 0, "magnetic_order": "ferromagnetic"}, "run_times": {"this_property": ["Our DFT code, r²SCAN single point with Bader charges (6 atoms, 11×11×11 k-mesh, spin-polarised): 48 s on 4 vCPUs (AMD EPYC)."]}}